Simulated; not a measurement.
{"subject": "A step of wet etching: the Ge–Si bond of GeH₃–SiH₃, attacked in water by OH⁻ with N(CH₃)₄⁺, with 3 further water molecules", "context": "The cluster is a free molecule that stands for one site of SiGe, with no lattice to hold it. The etchant is met in concentrated TMAH. Clusters and etchants are crossed systematically, so this needn't be a workable etch, and one step's rate isn't a film's etch rate.", "cluster_smiles": "[GeH3:1][SiH3:2]", "etchant_smiles": "[OH-:3].C[N+](C)(C)C", "numbered_atoms": "1 is the centre, 2 leaves it, and 3 or an atom like it attacks. Protons on N, O, S and halogens are free to move, so the names are of the starting forms.", "total_charge": 0, "method": {"search": "A learned potential (OrbMol-v2), with a correction for the solvent that we fitted to DFT, searched at random for the complexes, intermediates and saddles, with protons passing directly or by way of the other molecules. It kept only paths on which the named etchant breaks the named bond, though a water may bind the centre too, and which leave the cluster's other bonds whole. So an attack by another of the molecules, on another bond or on a capping group may be faster. Most of that search ran on a quicker network that we taught to copy the potential, which then refined the lowest. All structures are closed shells, so no path by way of radicals, or of the solid's own electrons and holes, was searched.", "structures_and_vibrations": "B3LYP-D4 in PySCF, in a C-PCM continuum of water with SMD's radii (but at least 2 Å for metals), then converged the lowest candidates, followed each saddle downhill to both its ends by relaxations in short steps, and gave the vibrations, by differences of its forces. Its basis is def2-SVP on H to F, and def2-TZVP on heavier atoms without the main groups' f functions, with diffuse functions on N, chalcogens and halogens. Every structure, vibration and energy here is from DFT or beyond. ", "energies": "Final energies are single points by PySCF, in the def2-TZVPD basis with density fitting, in SMD's continuum of water at 25 °C, with SMD18's radii for Br and I and at least 2 Å for each metal. Elements past Kr have def2's scalar-relativistic core potentials, and there is no other relativity, no spin–orbit coupling and no counterpoise correction. The second continuum is C-PCM, with 1.2 times the van der Waals radii (1.32 Å for H, and at least 2.4 Å for metals) and no surface tensions. The values in a vacuum are on the same structures. There most ions with two or more negative charges don't bind their last electrons, which only the basis holds in. CCSD(T) is a composite estimate of its basis limit in a vacuum, with ωB97M-V's solvation energy added: Hartree–Fock in quadruple zeta, MP2's correlation extrapolated from triple and quadruple zeta (both by PySCF), and Psi4's DLPNO-CCSD(T) less its local MP2 in triple zeta, with its normal cut-offs, but for a tight one on pairs and looser ones on triples. The bases are jun-cc-pV(n+d)Z for H, B to F and Al to Cl, cc-pwCVnZ for the d block, and aug-cc-pwCVnZ less its highest diffuse shell for the heavier p block, with core potentials from Cu on. The d block's outer cores and the heavier p block's d shells are correlated, and other cores are frozen. On 14 small reactions of ours, the local approximation was 0.014 eV (0.6% of their mean size) from canonical CCSD(T) on average, and at most 0.04 eV (3%), and bound every complex a little too weakly.", "charges_and_bond_orders": "Charges, Wiberg's bond orders (both in intrinsic atomic orbitals) and frontier levels are ωB97M-V's in SMD. Atoms are numbered by their lines in that point's own structure, and angles are in degrees.", "free_energies": "A free energy adds to each method's energy the zero-point and thermal terms of a rigid rotor and harmonic oscillator, with Grimme's free-rotor entropy for soft modes, at 1 mol/L. Each state is the lowest arrangement that was found for it, with no symmetry number or entropy of conformers, so values are for one bond. Changes of conformer and of hydrogen bonds, the moves of protons away from an intermediate's centre or within the reactants' and products' complexes, and a metal's uptake of water are all taken to be fast.", "barriers_and_rates": "The barrier is the largest rise in free energy along the path, from the separate reactants, their complex, or any intermediate that is reached before that rise's top. B3LYP-D4, with estimated thermal terms, judges which minima off the path are so reached. But where such a minimum seemed deep enough to raise the barrier, and its way in lay within about 30 kJ/mol of that top, ωB97M-V at 25 °C settles it for all methods. Every method's barrier is along the path that is lowest by ωB97M-V, which needn't be its own lowest. Rates are Eyring's, with no tunnelling or recrossing. The continuum is that of pure water at 25 °C at every temperature, which is a rough stand-in for a hot or concentrated bath, and its own entropy is counted in the energy. Bringing molecules together costs a gas's entropy here, so a barrier from the separate reactants probably grows too fast with temperature, by roughly 15 kJ/mol in 100 K, and these rates give no reliable activation energy."}, "known_errors": "These calculations missed their check against measurements, in every method. On 31 measured rates of molecules in water, ωB97M-V's barriers are 13 kJ/mol (17%) off on average, which is over a hundredfold in rate. It orders 49 of 53 clearly different pairs of molecules' rates rightly, but its differences are about as far off as the measured ones are large. Against 19 etch rates of Si, Ge and their compounds, each taken as one site's barrier, it's 27 kJ/mol (30%) off, and orders only 16 of 21 clear pairs rightly, so it doesn't predict selectivities. Its 22 activation energies are 30 kJ/mol (51%) too low on average. No molecule tested an oxidation, fluoride's attack on Si, or any bond of Si or Ge but Si–O, and nothing tested HfO₂, ZrO₂, a low-k film or any III–V compound but AlN. For bonds of Ge, ωB97M-V rightly makes SiGe slower than Si in TMAH, but with a barrier 40 kJ/mol (46%) too high. That of Ge in H₂O₂ is 57 (83%) too high, which wrongly makes it slower than Si there, though it really etches far faster. Water's own path also runs in such a bath, so a barrier above water's doesn't mean that this etchant slows the step. In our own tests, three new searches in place of the one, with an earlier and less thorough way of following them up, moved 102 barriers by 4 kJ/mol (6%) on average, 13 of them by over 10, and by at most 26. Converging and vibrating the structures again in a triple-zeta basis on every atom moved 21 smaller cases' barriers by 1.2 kJ/mol (1.4%) on average, and by at most 4. The forces leave out the grid's response. Adding it, on a finer grid, moved 34 structures' free energies by 0.3 kJ/mol on average (0.4% of a typical barrier), and by at most 3.", "separate_reactants": {"about": "The zero of every level is the cluster alone at 1 mol/L, and the etchant together with its waters at 1 mol/L, each in the continuum. That leaves out the coming together of C₄H₁₂N⁺ and OH⁻ from a dilute bath, whose free energy is +6 kJ/mol by ωB97M-V at 1 mol/L, from three waters round each.", "cluster": {"centre": "Ge2", "centre's_charge": 0.23, "centre's_neighbours": [{"atoms": "Ge2–Si1", "group": "SiH₃, which leaves", "length_ang": 2.39, "bond_order": 1.01, "charge": 0.43}, {"atoms": "Ge2–H6", "group": "H", "length_ang": 1.542, "bond_order": 0.97, "charge": -0.09, "angle_from_the_leaving_atom": 111}, {"atoms": "Ge2–H7", "group": "H", "length_ang": 1.542, "bond_order": 0.97, "charge": -0.09, "angle_from_the_leaving_atom": 111}, {"atoms": "Ge2–H8", "group": "H", "length_ang": 1.542, "bond_order": 0.97, "charge": -0.09, "angle_from_the_leaving_atom": 111}], "highest_filled_eV": -10.049, "lowest_empty_eV": 1.314}, "etchant_with_its_waters": {"molecules": "C₄H₁₂N⁺ + OH⁻ + 3 H₂O", "highest_filled_eV": -9.823}}, "mechanism": "direct: no adduct of the new group was found to lie on the path", "lowest_path_found": [{"point": "the reactants' complex", "molecules": "C₄H₁₂N⁺ + GeSiH₆ + OH⁻ + 3 H₂O", "free_energy_at_25_C_kJ_per_mol": {"ωB97M-V": 26.0, "PBE0-D3(BJ)": 24.7, "r²SCAN-D4": 28.0, "LC-ωPBE-D3(BJ)": 24.7, "ωB97M-V in C-PCM": 37.6}, "energy_without_thermal_terms_by_ωB97M-V_kJ_per_mol": -23.2, "centre": "Ge1", "centre's_charge": 0.22, "centre's_neighbours": [{"atoms": "Ge1–Si2", "group": "SiH₃, which leaves", "length_ang": 2.39, "bond_order": 1.01, "charge": 0.43}, {"atoms": "Ge1–H12", "group": "H", "length_ang": 1.544, "bond_order": 0.96, "charge": -0.09, "angle_from_the_leaving_atom": 111}, {"atoms": "Ge1–H13", "group": "H", "length_ang": 1.541, "bond_order": 0.97, "charge": -0.09, "angle_from_the_leaving_atom": 111}, {"atoms": "Ge1–H14", "group": "H", "length_ang": 1.543, "bond_order": 0.97, "charge": -0.07, "angle_from_the_leaving_atom": 110}]}, {"point": "saddle 1", "what": "Between the two ends of its descents, Ge1–O10 forms and Ge1–Si2 breaks.", "unstable_mode_per_cm": "58i", "that_mode_mostly_changes": ["Ge1–Si2"], "free_energy_at_25_C_kJ_per_mol": {"ωB97M-V": 102.9, "PBE0-D3(BJ)": 104.7, "r²SCAN-D4": 109.9, "LC-ωPBE-D3(BJ)": 116.3, "ωB97M-V in C-PCM": 97.9}, "energy_without_thermal_terms_by_ωB97M-V_kJ_per_mol": 50.7, "centre": "Ge1", "centre's_charge": 0.69, "centre's_neighbours": [{"atoms": "Ge1–Si2", "group": "SiH₃, which leaves", "length_ang": 3.087, "bond_order": 0.33, "charge": -0.19}, {"atoms": "Ge1–O10", "group": "OH", "length_ang": 1.912, "bond_order": 0.57, "charge": -0.9, "hydrogen_bonds_accepted": 1, "angle_from_the_leaving_atom": 171}, {"atoms": "Ge1–H12", "group": "H", "length_ang": 1.535, "bond_order": 0.92, "charge": -0.1, "angle_from_the_leaving_atom": 73}, {"atoms": "Ge1–H13", "group": "H", "length_ang": 1.532, "bond_order": 0.93, "charge": -0.11, "angle_from_the_leaving_atom": 88}, {"atoms": "Ge1–H14", "group": "H", "length_ang": 1.524, "bond_order": 0.94, "charge": -0.11, "angle_from_the_leaving_atom": 82}]}, {"point": "intermediate 1", "what": "an intermediate with the bond broken and a new group on the centre", "molecules": "C₄H₁₂N⁺ + GeH₄O + SiH₃⁻ + 3 H₂O", "free_energy_at_25_C_kJ_per_mol": {"ωB97M-V": 93.5, "PBE0-D3(BJ)": 96.6, "r²SCAN-D4": 99.8, "LC-ωPBE-D3(BJ)": 108.7, "ωB97M-V in C-PCM": 88.3}, "energy_without_thermal_terms_by_ωB97M-V_kJ_per_mol": 44.6, "centre": "Ge1", "centre's_charge": 0.8, "centre's_neighbours": [{"atoms": "Ge1–Si2", "group": "SiH₃, which leaves", "length_ang": 4.338, "bond_order": 0, "charge": -0.29}, {"atoms": "Ge1–O3", "group": "OH", "length_ang": 1.827, "bond_order": 0.73, "charge": -0.82, "hydrogen_bonds_accepted": 2, "angle_from_the_leaving_atom": 44}, {"atoms": "Ge1–H12", "group": "H", "length_ang": 1.536, "bond_order": 0.95, "charge": -0.1, "angle_from_the_leaving_atom": 131}, {"atoms": "Ge1–H13", "group": "H", "length_ang": 1.536, "bond_order": 0.94, "charge": -0.11, "angle_from_the_leaving_atom": 113}, {"atoms": "Ge1–H14", "group": "H", "length_ang": 1.535, "bond_order": 0.95, "charge": -0.1, "angle_from_the_leaving_atom": 65}]}, {"point": "saddle 2", "what": "Between the two ends of its descents, H18 moves from O3 to Si2.", "unstable_mode_per_cm": "1171i", "that_mode_mostly_changes": ["O3–H18", "Si2–H18"], "free_energy_at_25_C_kJ_per_mol": {"ωB97M-V": 108.3, "PBE0-D3(BJ)": 104.5, "r²SCAN-D4": 99.0, "LC-ωPBE-D3(BJ)": 116.9, "ωB97M-V in C-PCM": 100.8}, "energy_without_thermal_terms_by_ωB97M-V_kJ_per_mol": 66.4, "centre": "Ge1", "centre's_charge": 0.78, "centre's_neighbours": [{"atoms": "Ge1–Si2", "group": "SiH₃, which leaves", "length_ang": 4.165, "bond_order": 0, "charge": 0.0}, {"atoms": "Ge1–O3", "group": "OH", "length_ang": 1.798, "bond_order": 0.81, "charge": -0.89, "hydrogen_bonds_accepted": 2, "angle_from_the_leaving_atom": 42}, {"atoms": "Ge1–H12", "group": "H", "length_ang": 1.543, "bond_order": 0.93, "charge": -0.13, "angle_from_the_leaving_atom": 118}, {"atoms": "Ge1–H13", "group": "H", "length_ang": 1.544, "bond_order": 0.94, "charge": -0.12, "angle_from_the_leaving_atom": 129}, {"atoms": "Ge1–H14", "group": "H", "length_ang": 1.543, "bond_order": 0.93, "charge": -0.12, "angle_from_the_leaving_atom": 67}], "other_changing_bonds": [{"atoms": "Si2–H18", "length_ang": 1.828, "bond_order": 0.57}, {"atoms": "O3–H18", "length_ang": 1.256, "bond_order": 0.38}]}, {"point": "the products' complex", "molecules": "C₄H₁₂N⁺ + GeH₃O⁻ + SiH₄ + 3 H₂O", "free_energy_at_25_C_kJ_per_mol": {"ωB97M-V": 15.3, "PBE0-D3(BJ)": 27.8, "r²SCAN-D4": 20.0, "LC-ωPBE-D3(BJ)": 20.9, "ωB97M-V in C-PCM": 16.2}, "energy_without_thermal_terms_by_ωB97M-V_kJ_per_mol": -25.6, "centre": "Ge1", "centre's_charge": 0.78, "centre's_neighbours": [{"atoms": "Ge1–Si2", "group": "SiH₄, which leaves", "length_ang": 4.305, "bond_order": 0, "charge": 0.57}, {"atoms": "Ge1–O3", "group": "O", "length_ang": 1.772, "bond_order": 0.89, "charge": -0.97, "hydrogen_bonds_accepted": 3}, {"atoms": "Ge1–H12", "group": "H", "length_ang": 1.55, "bond_order": 0.92, "charge": -0.14}, {"atoms": "Ge1–H13", "group": "H", "length_ang": 1.551, "bond_order": 0.91, "charge": -0.14}, {"atoms": "Ge1–H14", "group": "H", "length_ang": 1.551, "bond_order": 0.92, "charge": -0.14}], "imaginary_modes_counted_as_real_per_cm": ["37i"]}], "barrier": {"at_25_C_kJ_per_mol": {"ωB97M-V": 108.3, "PBE0-D3(BJ)": 104.7, "r²SCAN-D4": 109.9, "LC-ωPBE-D3(BJ)": 116.9, "ωB97M-V in C-PCM": 100.8}, "range_over_the_methods_kJ_per_mol": 16.1, "that_range_as_percent_of_ωB97M-V's_barrier": 15, "by_ωB97M-V_it_runs": "from the separate reactants to saddle 2", "its_parts_by_ωB97M-V_kJ_per_mol": {"energy_in_a_vacuum": 34.8, "the_continuum": 31.6, "zero_point_energy": -5.6, "thermal_enthalpy": 1.1, "minus_T_times_entropy": 46.4}, "the_same_rise_by_the_structures'_B3LYP-D4_kJ_per_mol": 111.0}, "rates": [{"celsius": 25, "barrier_by_ωB97M-V_kJ_per_mol": 108.3, "log10_of_the_rate_per_second_with_1_mol_per_L_of_etchant_with_its_parts_together": {"ωB97M-V": -6.2, "PBE0-D3(BJ)": -5.6, "r²SCAN-D4": -6.5, "LC-ωPBE-D3(BJ)": -7.7, "ωB97M-V in C-PCM": -4.9}}, {"celsius": 80, "barrier_by_ωB97M-V_kJ_per_mol": 117.5, "log10_of_the_rate_per_second_with_1_mol_per_L_of_etchant_with_its_parts_together": {"ωB97M-V": -4.5, "PBE0-D3(BJ)": -3.9, "r²SCAN-D4": -4.6, "LC-ωPBE-D3(BJ)": -5.8, "ωB97M-V in C-PCM": -3.4}}], "net_reaction": {"about": "That bond's reaction with the neutral reagent, between separate molecules in the continuum with no explicit water, each at 1 mol/L but for water, which is pure. Against eight measured equilibria, ωB97M-V's net reactions are 28 kJ/mol (109%) too favourable for the four in which HF replaces a borate's OH, and 6 (47%) off on average for the rest.", "smiles": "O + [SiH3][GeH3] >> [OH][GeH3] + [SiH4]", "free_energy_at_25_C_kJ_per_mol": {"ωB97M-V": -11.3, "PBE0-D3(BJ)": 3.7, "r²SCAN-D4": -5.9, "LC-ωPBE-D3(BJ)": -3.1, "CCSD(T)": -4.5, "ωB97M-V in C-PCM": -10.2}, "energy_without_thermal_terms_by_ωB97M-V_kJ_per_mol": 4.8}, "starts_in_the_search": 8638, "series": ["Ge–SiH₃, with H or SiH₃ on the centre, in which what changes is the number of SiH₃ groups on the centre", "Ge–SiH₃, with H or OH on the centre, in which what changes is the number of OH groups on the centre", "Ge–SiH₃, with H or F on the centre, in which what changes is the number of F groups on the centre", "MH₃–M′H₃, in which what changes is the elements M and M′", "GeH₃–SiH₃ with each etchant"], "structures_ang": {"the separate cluster": ["Si -0.064 -1.006 -0.659", "Ge 0.063 0.990 0.649", "H -1.444 -1.201 -1.174", "H 0.865 -0.924 -1.816", "H 0.305 -2.189 0.162", "H -0.323 2.220 -0.197", "H 1.495 1.201 1.182", "H -0.896 0.911 1.854"], "the reactants' complex": ["Ge 0.660 -3.305 0.223", "Si -1.647 -3.450 -0.382", "O 0.636 1.198 3.123", "C -0.671 0.646 -0.165", "N -0.230 1.030 -1.546", "C -1.011 2.225 -2.003", "C 1.231 1.364 -1.527", "C -0.468 -0.114 -2.484", "O 2.545 0.001 1.794", "O -1.150 -0.704 2.958", "O 0.458 3.521 1.949", "H 0.817 -2.761 1.660", "H 1.431 -2.368 -0.726", "H 1.320 -4.699 0.171", "H -2.323 -4.484 0.445", "H -1.777 -3.831 -1.813", "H -2.334 -2.152 -0.173", "H 0.921 1.307 4.042", "H -0.497 1.495 0.504", "H -0.082 -0.218 0.161", "H -1.736 0.391 -0.198", "H -0.676 2.494 -3.012", "H -2.075 1.962 -2.011", "H -0.826 3.049 -1.305", "H 1.784 0.481 -1.185", "H 1.538 1.641 -2.542", "H 1.389 2.201 -0.836", "H -1.537 -0.356 -2.475", "H -0.150 0.187 -3.489", "H 0.120 -0.972 -2.138", "H 1.805 0.457 2.323", "H 2.186 -0.870 1.570", "H -0.454 0.033 3.036", "H -0.686 -1.431 2.517", "H 0.536 2.617 2.411", "H 0.953 3.419 1.123"], "saddle 1": ["Ge -1.393 1.008 2.242", "Si -2.544 -1.710 1.338", "O 1.831 2.797 1.948", "C 0.787 -0.521 -3.555", "N 0.338 -0.097 -2.190", "C 0.438 -1.258 -1.247", "C -1.085 0.370 -2.256", "C 1.210 1.022 -1.703", "O 0.732 -1.928 2.320", "O -0.854 2.811 2.577", "O 2.503 0.074 1.627", "H -2.919 1.161 2.166", "H -0.842 0.310 3.489", "H -0.628 0.874 0.932", "H -3.231 -1.176 0.090", "H -3.784 -2.004 2.169", "H -2.275 -3.127 0.840", "H 3.277 -0.113 2.179", "H 1.827 -0.864 -3.488", "H 0.711 0.339 -4.230", "H 0.138 -1.335 -3.898", "H 0.085 -0.939 -0.260", "H 1.486 -1.575 -1.194", "H -0.190 -2.071 -1.630", "H -1.395 0.683 -1.253", "H -1.143 1.211 -2.956", "H -1.709 -0.462 -2.604", "H 1.122 1.860 -2.403", "H 0.870 1.319 -0.704", "H 2.244 0.662 -1.661", "H -0.211 -1.728 2.085", "H 0.940 -2.730 1.817", "H 2.021 1.838 1.855", "H -1.083 3.088 3.478", "H 1.849 -0.627 1.868", "H 0.880 2.839 2.211"], "intermediate 1": ["Ge 0.136 -2.747 -0.519", "Si 2.350 0.284 1.657", "O -0.037 -1.884 1.083", "C -0.726 2.201 -3.070", "N 0.025 1.733 -1.861", "C -0.939 1.195 -0.847", "C 0.784 2.883 -1.268", "C 0.984 0.651 -2.257", "O -0.187 -3.457 3.306", "O -2.424 -0.683 1.620", "O -2.568 -2.125 4.040", "H -0.131 -4.228 -0.210", "H -0.921 -2.165 -1.469", "H 1.564 -2.505 -1.027", "H 3.379 0.571 0.565", "H 3.343 0.112 2.806", "H 1.983 1.737 1.945", "H 0.712 -1.207 1.245", "H -1.274 1.349 -3.490", "H -0.005 2.589 -3.799", "H -1.423 2.991 -2.764", "H -0.369 0.852 0.024", "H -1.631 1.996 -0.563", "H -1.484 0.357 -1.294", "H 1.487 3.260 -2.020", "H 0.067 3.664 -0.988", "H 1.324 2.525 -0.384", "H 1.690 1.062 -2.989", "H 1.514 0.311 -1.360", "H 0.413 -0.175 -2.696", "H -0.072 -2.901 2.492", "H 0.581 -3.247 3.859", "H -1.544 -1.076 1.382", "H -2.253 0.266 1.712", "H -1.740 -2.636 3.898", "H -2.610 -1.554 3.241"], "saddle 2": ["Ge 0.114 -2.683 -0.512", "Si 2.075 0.049 1.944", "O -0.180 -1.857 1.058", "C -0.408 2.325 -3.050", "N 0.260 1.819 -1.807", "C -0.775 1.275 -0.868", "C 0.998 2.942 -1.142", "C 1.225 0.729 -2.166", "O -0.466 -3.419 3.196", "O -2.496 -0.605 1.423", "O -2.832 -2.030 3.823", "H -0.876 -2.142 -1.563", "H -0.096 -4.199 -0.311", "H 1.566 -2.399 -0.948", "H 3.194 0.320 0.963", "H 2.858 -0.348 3.177", "H 1.661 1.460 2.302", "H 0.746 -1.081 1.400", "H 0.363 2.717 -3.724", "H -1.110 3.119 -2.769", "H -0.940 1.492 -3.522", "H -0.269 0.905 0.030", "H -1.472 2.081 -0.610", "H -1.302 0.455 -1.367", "H 1.750 3.326 -1.842", "H 0.277 3.728 -0.886", "H 1.479 2.555 -0.237", "H 1.977 1.141 -2.849", "H 1.698 0.367 -1.247", "H 0.668 -0.082 -2.649", "H -0.608 -4.326 2.887", "H -0.333 -2.877 2.361", "H -1.612 -1.046 1.245", "H -2.286 0.334 1.535", "H -2.033 -2.590 3.703", "H -2.816 -1.458 3.023"], "the products' complex": ["Ge -3.005 0.748 -0.427", "Si 0.039 1.514 -3.373", "O -2.437 -0.752 0.329", "C 2.658 -0.120 -0.589", "N 2.092 0.215 0.758", "C 1.770 -1.052 1.493", "C 0.841 1.022 0.587", "C 3.096 1.007 1.539", "O -4.255 -2.581 0.770", "O -0.830 -2.243 -1.088", "O -1.628 -0.547 2.804", "H -2.303 1.973 0.213", "H -2.689 0.733 -1.945", "H -4.538 0.893 -0.242", "H 0.061 0.123 -2.864", "H -1.032 1.655 -4.390", "H -0.209 2.454 -2.255", "H -2.409 -0.746 3.339", "H 1.916 -0.707 -1.142", "H 3.577 -0.701 -0.447", "H 2.874 0.816 -1.119", "H 2.692 -1.634 1.603", "H 1.028 -1.611 0.912", "H 1.363 -0.788 2.476", "H 0.439 1.257 1.579", "H 1.090 1.942 0.045", "H 0.119 0.427 0.019", "H 2.663 1.249 2.517", "H 3.323 1.925 0.984", "H 4.001 0.399 1.661", "H -3.568 -1.865 0.568", "H -4.501 -2.940 -0.095", "H -1.438 -1.634 -0.551", "H -0.200 -1.645 -1.515", "H 1.350 1.827 -3.995", "H -1.950 -0.612 1.844"]}, "run_times": ["search by a learned potential (OrbMol-v2) plus a model of solvation (36 atoms): 1,119 s on 32 vCPUs (Intel Xeon).", "convergence of saddles, with the descents to their ends, by B3LYP-D4 in C-PCM water, in PySCF, 4 runs (36 atoms): 1,042 to 3,910 s each on 16 vCPUs (AMD EPYC, Intel Xeon).", "relaxation of the lowest candidates by B3LYP-D4 in C-PCM water, in PySCF, 3 runs (36 atoms): 732 to 885 s each on 16 vCPUs (AMD EPYC, Intel Xeon).", "vibrations by B3LYP-D4 in C-PCM water, in PySCF, 5 runs (36 atoms): 878 to 1,618 s each on 32 vCPUs (AMD EPYC, Intel Xeon).", "def2-TZVPD single points in PySCF, in four functionals in SMD water, and in ωB97M-V also in C-PCM and a vacuum, 7 runs (36 atoms): 791 to 1,325 s each on 8 vCPUs (AMD EPYC, Intel Xeon).", "search by a learned potential (OrbMol-v2) plus a model of solvation, 4 runs (3 to 8 atoms): 10 to 20 s each on 4 vCPUs (AMD EPYC).", "relaxation of the lowest candidates by B3LYP-D4 in C-PCM water, in PySCF, 4 runs (3 to 8 atoms): 14 to 22 s each on 4 vCPUs (AMD EPYC).", "vibrations by B3LYP-D4 in C-PCM water, in PySCF, 4 runs (3 to 8 atoms): 7 to 54 s each on 4 vCPUs (AMD EPYC).", "search by a learned potential (OrbMol-v2) plus a model of solvation (28 atoms): 2,044 s on 16 vCPUs (AMD EPYC).", "relaxation of the lowest candidates by B3LYP-D4 in C-PCM water, in PySCF (28 atoms): 419 s on 8 vCPUs (AMD EPYC).", "vibrations by B3LYP-D4 in C-PCM water, in PySCF (28 atoms): 659 s on 16 vCPUs (AMD EPYC).", "def2-TZVPD single points in PySCF, in four functionals in SMD water, and in ωB97M-V also in C-PCM and a vacuum, 5 runs (3 to 28 atoms): 18 to 758 s each on 4 vCPUs (AMD EPYC, Intel Xeon)."]}